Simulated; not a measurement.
{"formula": "Cs2In2(Te4O10)(TeO3)2", "space_group": "P-1", "property": "relaxed structure and ground state", "method": {"name": "r²SCAN+D4", "program": "dft", "in_general": "The crystal is relaxed with density functional theory in a plane-wave PAW code, using r²SCAN+D4, with spin. That is r²SCAN, a meta-GGA functional, with the D4 correction for dispersion forces. DFT starts from a learned potential's guess (PET-MAD or PET-OMat) where that lies near the starting structure, and from the starting structure too where the guess goes far. A few collinear magnetic orders are tried wherever a moment survives, and the relaxation keeps the starting symmetry unless such an order lowers it. All this is at 0 K, for perfectly ordered crystals, without zero-point energy, spin–orbit coupling or a Hubbard U. D4 adds an attraction between pairs of atoms, whose strength goes by their elements, their numbers of neighbours and their estimated charges, and a term for triples. For many elements the pairs' strength can change abruptly with the number of neighbours, which put steps of up to 40 meV per atom in the energies of their measured crystals as we scaled the cells. Such steps turned up with Be, Na, Mg, K, Ca, Cr, Mn, Fe, Co, Ni, Rb, Sr, Tc, Ru, Pd, In, Sn, Cs, Ba, Eu, Re, Os, Tl and Pb, though seldom with some of them. Smaller ones, of up to about 7 meV per atom, also turned up with some of the other elements, most often Mo and W."}, "notes": ["The dispersion term of r²SCAN+D4 can change abruptly with an atom's number of neighbours. As we scaled measured crystals' cells, this put steps of up to 8 meV per atom in the energies of some with In, and of up to 5 meV per atom in the energies of some with Cs. We didn't check this crystal or its elements' references for such a step. One could make its cell and energy wrong.", "Its formula, as written here, counts as 2 formula units."], "structure": {"cell": {"a": 5.813, "b": 7.763, "c": 11.304, "alpha": 79.49, "beta": 89.39, "gamma": 69.38}, "sites": [["Cs", "2i", 0.177, 0.6107, 0.3401], ["In", "1a", 0, 0, 0], ["In", "1f", 0.5, 0, 0.5], ["Te", "2i", 0.078, 0.8247, 0.6537], ["Te", "2i", 0.2234, 0.5074, 0.9213], ["Te", "2i", 0.4843, 0.0233, 0.1658], ["O", "2i", 0.1105, 0.4692, 0.1021], ["O", "2i", 0.163, 0.2228, 0.4281], ["O", "2i", 0.1797, 0.7583, 0.9194], ["O", "2i", 0.2338, 0.5708, 0.7345], ["O", "2i", 0.2416, 0.1289, 0.9042], ["O", "2i", 0.2755, 0.8919, 0.1488], ["O", "2i", 0.2976, 0.8105, 0.5313], ["O", "2i", 0.4037, 0.0798, 0.6733]], "relaxed_in": "r²SCAN+D4", "starting_structure": "a measured one from the Crystallography Open Database", "before_relaxation": {"space_group": "P-1", "cell": {"a": 5.808, "b": 7.746, "c": 11.288, "alpha": 79.55, "beta": 89.42, "gamma": 69.38}, "sites": [["Cs", "2i", 0.1813, 0.61, 0.3391], ["In", "1a", 0, 0, 0], ["In", "1f", 0.5, 0, 0.5], ["Te", "2i", 0.0766, 0.8259, 0.6523], ["Te", "2i", 0.2215, 0.5085, 0.9205], ["Te", "2i", 0.4861, 0.0241, 0.1659], ["O", "2i", 0.1107, 0.465, 0.1026], ["O", "2i", 0.1648, 0.2218, 0.4293], ["O", "2i", 0.184, 0.7561, 0.9228], ["O", "2i", 0.2338, 0.5731, 0.7342], ["O", "2i", 0.2395, 0.1287, 0.9023], ["O", "2i", 0.2743, 0.8955, 0.1481], ["O", "2i", 0.2936, 0.8137, 0.5306], ["O", "2i", 0.4068, 0.0767, 0.6727]]}}, "values": {"volume_Å3_per_atom": 18.02, "density_g_per_cm3": 5.38, "formation_energy_eV_per_atom": -1.428, "band_gap_eV": 3.55, "least_direct_gap_eV": 3.6, "magnetic_order": "none"}, "measured": ["Measured at 298 K: a = 5.808 Å, b = 7.746 Å, c = 11.288 Å, α = 79.55°, β = 89.42° and γ = 69.38° (Bae et al., Inorganic Chemistry, 2014; COD 4341257). The relaxed volume is 0.4% larger. In the measured cell, the relaxed fractional coordinates put every atom within 0.05 Å of its measured place."], "notes_on_the_results": {"notes": ["Relaxed Cs₂In₂(Te₄O₁₀)(TeO₃)₂ (its formula unit is taken as CsInTe₃O₈): space group P-1, 26 atoms in the primitive cell, 18.02 Å³ per atom, 5.38 g/cm³", "Neighbours: Cs has 10 O at 2.98 to 3.67 Å [1 more O at 3.96 Å]. In1 and In2 have 6 O at 2.15 to 2.17 Å [InO₆ octahedron, angles 86 to 94°]. Te1 and Te3 have 3 O at 1.86 to 1.91 Å [TeO₃ trigonal pyramid]. Te2 has 4 O at 1.87 to 2.14 Å. O1 has 2 Te at 1.90 and 2.14 Å (102° apart) and 1 Cs at 3.16 Å. O2 and O7 have 1 Te at 1.86 Å, 1 In at 2.15 to 2.17 Å (Te–O–In 121°) and 2 Cs (1 at 3.02 to 3.10 and 1 at 3.43 to 3.67 Å). O3 has 1 Te at 1.87 Å and 1 In at 2.16 Å (Te–O–In 146°). O4 has 2 Te at 1.91 and 2.08 Å (119° apart) and 2 Cs at 3.35 and 3.38 Å. O5 and O8 have 1 Te at 1.87 to 1.88 Å, 1 In at 2.17 Å (Te–O–In 118 to 136°) and 1 Cs at 3.37 to 3.50 Å. O6 has 1 Te at 1.87 Å, 1 In at 2.17 Å (Te–O–In 119°) and 1 Cs at 2.98 Å.", "Formation energy: −1.428 eV per atom, from bcc Cs (space group Im-3m), fcc In (space group Fm-3m, not its usual form), trigonal Te (space group P3_121) and O₂ molecules.", "Magnetism: no moments survive from a start with parallel spins.", "Band gap (r²SCAN+D4): 3.55 eV, indirect, from a point near k = (0.27, 0.55, 0.46) to a point near k = (0.5, 0.37, 0.38). At their nearest, the two edges' k-points lie 0.27 Å⁻¹ apart. The least direct gap is 3.60 eV, at a point near k = (0.44, 0.61, 0.53). Here k is in the reciprocal axes of the conventional cell."]}, "run_times": {"this_calculation": ["The learned potential PET-MAD, first guess at the structure, which DFT may not use (26 atoms): 19 s on 4 vCPUs (Intel Xeon).", "r²SCAN+D4 single point, 2 runs (26 atoms): 9 s (24 k-points, spin-polarised) and 27 s (100 k-points) on 16 vCPUs.", "r²SCAN+D4 relaxation (26 atoms, 24 k-points, 9 steps): 15 s on 16 vCPUs (AMD EPYC).", "r²SCAN+D4 single point with band energies, 3 runs (26 atoms, 24 k-points): from 11 s (bands at 30 k-points) to 31 s (bands at 88 k-points) on 16 vCPUs, summing to 61 s.", "Together these used 31 vCPU-minutes."]}}